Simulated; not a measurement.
{"formula": "K2TmYO4", "space_group": "P2/m", "property": "relaxed structure and formation energy", "method": {"name": "r²SCAN", "program": "our DFT code", "known_error": "On compounds of trivalent lanthanides with 4f in the core in our tests, it missed measured volumes by 1.5% and five formation enthalpies by 0.1 eV per atom on average. Its competing phases and elements may have used any of our builds. Put on one zero, their energies agreed within 0.13 meV per atom in nine of ten, but about one magnetic run in fifty ended in another state."}, "notes": ["A learned potential took the relaxation's first steps, and DFT finished it. No distortion of lower symmetry was looked for, except any that an order of spins or orbitals brings, so the crystal may be unstable against one.", "The hull is built from a list of measured and predicted phases of these elements, in the same method. Most of those were relaxed by a learned potential and then loosely by DFT, which in a few left the potential's cell as it was.", "A label such as K1 counts that element's sites, in the structure's order.", "Our list of phases has no other structure of this formula, so none was compared.", "Tm is calculated as trivalent, with its 4f electrons held in the core, so their moment and levels are left out. Its PAW file is pslibrary's, regenerated with an added f projector that was set by agreement with VASP.", "Holding 4f in the core leaves false steps in formation energy from one lanthanide to the next. In our tests against measurement, and relative to La₂O₃, the sesquioxides in plain r²SCAN are bound too weakly by 0.4 eV for each Pr, 0.25 for Nd and 0.1 for Sm, and too strongly by up to 0.1 for Tb to Er and 0.2 for Tm. Gd's and Lu's, with 4f in the valence, are 0.15 and 0.2 too weak on that scale. The steps are smaller in alloys. The energy above the hull mostly cancels these steps. A frozen 4f shell overstates the lanthanides' contraction. In our r²SCAN tests against measured cells, insulators' volumes were typically 2% too large with Pr or Nd and 1 to 2% too small with Dy to Tm, against 0.5% too large with Y, La or Lu. Tm's empty 4f level may really lie below the conduction band, and narrow the gap.", "The gap in r²SCAN is usually too narrow, unless a real 4f level lies inside it."], "values": {"formation_energy_eV_per_atom": -3.058, "energy_above_hull_meV_per_atom": 2, "band_gap_eV": 4.56, "gap_is_direct": false, "least_direct_gap_eV": 4.59, "density_g_per_cm3": 5.3, "volume_Å3_per_atom": 15.67, "magnetic_order_without_4f_moments": "none", "dimensions_of_bonding": 3, "is_polar": false, "nearest_neighbours_Å": {"Tm–O": 2.26, "Y–O": 2.29, "K–O": 2.76}, "neighbours": {"K1": "6 O at 2.76 Å [KO₆ octahedron, angles 75 to 105°]", "K2": "6 O at 2.79 Å [KO₆ octahedron, angles 76 to 104°]", "Tm": "6 O (2 at 2.26 and 4 at 2.27 Å) [TmO₆ octahedron, angles 82 to 98°]", "Y": "6 O (4 at 2.29 and 2 at 2.30 Å) [YO₆ octahedron, angles 82 to 98°]", "O1": "2 Tm at 2.27 Å, 1 Y at 2.30 Å and 3 K (1 at 2.76 and 2 at 2.79 Å)", "O2": "1 Tm at 2.26 Å, 2 Y at 2.29 Å and 3 K (2 at 2.76 and 1 at 2.79 Å)"}, "shortest_distances_of_other_pairs_Å": {"K–K": 3.42, "Tm–Tm": 3.42, "Y–Y": 3.42, "Tm–Y": 3.42, "K–Tm": 3.67, "K–Y": 3.67}, "lowest_mixture_of_other_formulas": [{"formula": "KTmO2", "space_group": "R-3m", "share_of_atoms": 0.5, "formation_energy_eV_per_atom": -3.105, "structure_is_from": "the Materials Project"}, {"formula": "KYO2", "space_group": "R-3m", "share_of_atoms": 0.5, "formation_energy_eV_per_atom": -3.015, "structure_is_from": "the Materials Project"}], "energy_above_that_mixture_meV_per_atom": 2}, "structure": {"cell": {"a": 5.926, "b": 3.421, "c": 6.492, "beta": 107.72}, "sites": [["K", "1a", 0, 0, 0], ["K", "1e", 0.5, 0.5, 0], ["Tm", "1f", 0, 0.5, 0.5], ["Y", "1g", 0.5, 0, 0.5], ["O", "2m", 0.2241, 0, 0.6843], ["O", "2n", 0.2674, 0.5, 0.3147]], "relaxed_in": "r²SCAN", "before_relaxation": {"source": "a calculated one from the Alexandria database", "space_group": "P2/m", "cell": {"a": 5.986, "b": 3.455, "c": 6.563, "beta": 107.69}, "sites": [["K", "1a", 0, 0, 0], ["K", "1e", 0.5, 0.5, 0], ["Tm", "1f", 0, 0.5, 0.5], ["Y", "1g", 0.5, 0, 0.5], ["O", "2m", 0.2238, 0, 0.6838], ["O", "2n", 0.2675, 0.5, 0.315]]}}, "notes_on_the_results": {"notes": ["Through its 6 O, Tm shares edges with 2 Tm and 4 Y. Through its 6 O, Y shares edges with 4 Tm and 2 Y. That count leaves out K.", "The formation energy is relative to bcc K, hcp Tm (taken without spin, though weak 5d moments would lower that metal by about 25 meV per atom in r²SCAN with 4f frozen), hcp Y (ferromagnetic in r²SCAN, unlike the real metal; the moments lower that metal by about 40 meV per Y atom) and O₂ molecules.", "No moments survive from a start with parallel spins.", "The band gap is indirect, from Γ to the zone-boundary point k = (0.5, 0.5, −0.5). The least direct gap lies at Γ. Here k is in the reciprocal axes of the conventional cell."]}, "run_times": {"relaxation_and_ground_state": ["The learned potential PET-OMat, first guess at the structure, which DFT may not use (8 atoms): 8 s on 4 vCPUs (AMD EPYC).", "Our DFT code, r²SCAN single point, 2 runs (8 atoms): 15 s (300 k-points) and 20 s (72 k-points, spin-polarised) on 4 vCPUs (Intel Xeon).", "Our DFT code, r²SCAN relaxation (8 atoms, 72 k-points, 6 steps): 20 s on 4 vCPUs (Intel Xeon).", "Our DFT code, r²SCAN single point with band energies, 3 runs (8 atoms, 72 k-points): from 8 s (bands at 10 k-points) to 12 s (bands at 157 k-points) on 4 vCPUs (Intel Xeon), summing to 31 s.", "Together these used 6.3 vCPU-minutes."]}}